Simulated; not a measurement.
{"formula": "LuN", "space_group": "Fm-3m", "property": "shifts of the vibrations at Γ with pressure", "method": {"name": "harmonic modes at Γ, from force constants by perturbation theory in r²SCAN, in cells with 1% less and more volume, with the shape and atoms relaxed", "program": "The DFT code, with our own scripts for the modes and their slopes", "known_error": "In our tests on 14 insulators without moments, half of 62 measured slopes, all under 10 cm⁻¹ per GPa, were met within 0.4, and nine in ten within 1.1."}, "notes": ["In our runs in r²SCAN the transverse optical mode of such rare-earth nitrides was soft, and imaginary in LaN, NdN and SmN, whose measured structures are cubic. Other calculations also find cubic LaN unstable at 0 K, but stable at 500 K (Chen et al., arXiv:2104.12879). So the real mode may be much stiffer at room temperature, and any value that rests on it is doubtful.", "A Grüneisen parameter is −d ln ν/d ln V, and a slope is that times the frequency over the bulk modulus, both at zero pressure and 0 K.", "Polar modes are taken at their transverse frequencies.", "In our tests, two codes' Grüneisen parameters differed by up to 0.15 for lines above 170 cm⁻¹, and mostly by up to 0.4 for those from 90 to 150, and none under 90 was compared."], "caution": "Some of these results are doubtful; see the notes after them.", "values": {"highest_mode_slope_cm-1_per_GPa": 3.3, "highest_mode_gruneisen_parameter": 2.86, "least_gruneisen_parameter_of_modes_from_50_cm-1": 2.86, "modes": [{"frequency_cm-1": 214, "symmetry": "T1u", "allowed_in": "infrared", "gruneisen_parameter": 2.86, "slope_cm-1_per_GPa": 3.3, "kinetic_energy_and_motion": "N 93%"}], "bulk_modulus_GPa": 186}, "structure": {"cell": {"a": 4.737}, "sites": [["Lu", "4a", 0, 0, 0], ["N", "4b", 0.5, 0.5, 0.5]], "relaxed_in": "r²SCAN", "starting_structure": "a measured one from the Crystallography Open Database"}, "measured": ["The measured highest infrared-active phonon that isn't an LO mode is 273 cm⁻¹, by infrared spectroscopy (quoted by Markwitz et al., arXiv:2608.29994, 2026).", "A measured frequency includes anharmonicity, which a harmonic one leaves out, and a mode that the measurement doesn't see can lie higher."], "ground_state": {"method": "r²SCAN", "program": "dft", "energy_above_hull_meV_per_atom": 0, "magnetic_order": "none"}, "notes_on_the_results": {"notes": ["In frozen waves, with the same functional and other k-points, the mode nearest to the one at 214 cm⁻¹ lies at 226, so that frequency is doubtful.", "A separate calculation of its harmonic spectrum, by frozen waves, found no imaginary mode at its own wavevectors.", "The remaining notes are on the crystal's structure and ground state.", "In r²SCAN, a gap as narrow as this crystal's is often half the real one, or less."]}, "run_times": {"this_property": ["r²SCAN relaxation in a fixed cell, 3 runs (2 atoms, 11×11×11 k-mesh, 1 step): 5 s each on 4 vCPUs (AMD EPYC), summing to 15 s.", "r²SCAN DFPT Γ-point phonons with their ground state, 3 runs (2 atoms, 9×9×9 k-mesh): 9 to 10 s each on 4 vCPUs (Intel Xeon), summing to 29 s.", "Together these used 2.9 vCPU-minutes."]}}